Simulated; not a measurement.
{"property": "core-level binding energies and their shifts (XPS)", "surface": "bare W(110)", "species": "SiMe3(OMe) (methoxytrimethylsilane), adsorbed whole. Its O is bonded to 1 W of the surface.", "structure_from": "r²SCAN+rVV10 in our DFT code relaxed it, after a search with a learned potential. It's the lowest structure found in which the adsorbate stays whole, and its reactions, which may lead lower, weren't searched for. In that functional it lies at -1.06 eV from the clean slab and the free adsorbate.", "series": ["Core levels after adsorption of trimethylsilyl compounds, Me3SiX, on bare W(110), changing the group X", "Core levels after adsorption of SiMe3(OMe) on the close-packed faces of bare metals, changing the metal", "Core levels after adsorption of SiMe3(OMe) on the metals, nitrides and oxides that meet in selective deposition, changing the surface"], "slab": "The slab was cut from the bulk crystal, with 4 atomic layers. The lowest 2 are held at the bulk's places. Here its cell has 64 W, Si, 4 C, 12 H and O in all, on 1.13 nm², which makes 0.88 of the added species per nm².", "definition": "A binding energy is the energy that takes one electron out of that atom's core shell, with the other electrons relaxed and the nuclei held, as in the main line of an X-ray photoelectron spectrum (XPS). It counts from the Fermi level. For a shift from a gas, the clean face's work function is added. A shift is this line less the other, so that a positive one is a higher binding energy. Its initial-state part is the change in the depth of the shell's Kohn–Sham level without a hole, and its final-state part is the rest, which is negative where the hole is better screened. Satellites, multiplets and vibrations are left out.", "method": "Plane-wave PAW DFT in VASP 6.6.1, in r²SCAN, RPBE and PBEsol, all on that one structure, with a cutoff of 450 eV, real-space projectors, Gaussian smearing of 0.15 eV, a Γ-centred 3×3 mesh, and the Coulomb kernel cut off across the vacuum. The PAW files are W_sv_GW, Si_GW, C, H and O. Each energy is the difference of two self-consistent total energies, with and without the hole (ΔSCF). The hole is spherical and has no spin, and the rest of the core is frozen. The runs have no spin. The electron goes to the Fermi level. Our own classical correction, for a charge and its mirror image with the calculated dipole, takes out the repulsion of the hole's periodic images. Charges are Bader's, from critic2, and count the hole's own. They're only a rough guide to a shift, since a hole makes its atom's basin swell, and the border between two atoms of one element moves easily. So a species' gain of Bader electrons overstates what the hole draws from the slab, most of all where its atom is bonded to the surface. A bond here is a distance within about 0.4 Å of the sum of two covalent radii.", "scale": "The calculation gives only differences, so each functional is made to match one measured line of each element, which no shift depends on: Si 2p3/2 at 107.1 eV in SiH4 gas (our estimate from the 107.3 eV that Ozaki et al., 2016 give for Si 2p, which we take for the doublet's centre); O 1s at 539.9 eV in H2O gas (as given by Ozaki et al., 2016); C 1s at 290.84 eV in CH4 gas (as given by Wang and Chong, 2025); W 4f7/2 at 31.4 eV from the Fermi level in tungsten (as given by the X-Ray Data Booklet).", "known_errors": "Our lab check was on faces of metals, clean and with atoms or small molecules. r²SCAN missed 19 measured shifts of the substrate's own top atoms by 0.07 eV on average, or 20% of their mean size (RPBE by 0.06 eV and PBEsol by 0.06 eV), and by 0.1 at most, and had the right sign in 15 of the 15 of 0.2 eV or more. It missed 34 binding energies by 0.20 eV on average, or 0.05% (RPBE by 0.26 eV and PBEsol by 0.27 eV), and by 0.7 at most. In a change of those from one species or surface to another it missed by 0.29 eV, or 23% of the changes' mean size. That met our own marks. It had no case like this one, with such a species on this sort of substrate, so these values' errors may be larger. On the molecules by which we chose the PAW files, r²SCAN's shifts differed on average from those of all-electron PySCF, whose whole core relaxes, by 0.18 eV for Si (7%; 6 molecules; 0.11 eV in the final-state part alone), 0.03 eV for O (2%; 8 molecules; 0.05 eV in the final-state part alone), 0.05 eV for C (1%; 10 molecules; 0.03 eV in the final-state part alone) and 0.07 eV for W (1%; 4 molecules; 0.03 eV in the final-state part alone). In tests on Al, Cu or Ru, a line moved by 0.02 eV on average and 0.07 at most with the holes twice as far apart, at the same coverage (6 holes, in PBEsol); by 0.01 eV on average and 0.02 at most with a finer k-mesh (6 holes, in PBEsol); by 0.04 eV on average and 0.14 at most with a cutoff of 600 eV and exact projectors (6 holes, in r²SCAN). At the top of a tall species the holes' distance moved one by 0.11 eV. No thicker slab of a metal was tested. No shift of a surface species from a free molecule was checked against measurements, and such a one also has the error of the face's vacuum level. The lines are for this coverage, and include the field of the species in the other cells. In three PBEsol tests outside metals, a quarter of the coverage moved a line by 0.14 to 0.37 eV, or 14 to 27% of the species' change to the vacuum level. A line also depends on its structure: bonds 0.02 Å shorter moved one molecule's Hf 4f by 0.22 eV.", "substrate": {"about": "Its own lines are of a hole in a supercell of 64 atoms of the bulk crystal, at the slab's calculated lattice. The scales' crystals have lattices of their own, so even a pure metal's line can differ a little from the one that sets its scale.", "binding_energy_eV": {"W 4f7/2": {"r²SCAN": 31.39, "RPBE": 31.39, "PBEsol": 31.39}}, "clean_face's_work_function_eV": {"r²SCAN": 4.92, "RPBE": 4.68, "PBEsol": 4.92}, "work_function_with_the_species_in_r²SCAN_eV": 3.6}, "lines": [{"line": "Si 2p3/2", "atom": "Si1", "which_is": "Si in SiMe3(OMe), bonded to O and 3 C", "atoms_like_it_with_itself": 1, "bond_lengths_ang": {"O": [1.72], "C": [1.85, 1.85, 1.87]}, "height_over_the_clean_face's_outermost_heavy_atom_ang": 3.6, "doubt": "With a hole in every cell the work function is under 2 eV, so the species probably draws too many electrons. In one such test, putting the holes twice as far apart cut those by 30%, and the line by 0.11 eV.", "binding_energy_eV": {"r²SCAN": 101.64, "RPBE": 101.61, "PBEsol": 101.54}, "shifts": [{"from": "free SiMe3(OMe)'s Si bonded to O and 3 C", "eV": {"r²SCAN": 0.24, "RPBE": 0.06, "PBEsol": 0.15}, "initial-state_part_in_r²SCAN_eV": 2.0, "final-state_part_in_r²SCAN_eV": -1.76}], "in_r²SCAN": {"bader_charge_without_and_with_the_hole_e": [2.88, 2.15], "species'_gain_of_bader_electrons_with_the_hole": 0.38, "correction_for_the_hole's_images_already_included_eV": -0.11}}, {"line": "O 1s", "atom": "O2", "which_is": "O in SiMe3(OMe), bonded to C and Si, and to W of the surface", "atoms_like_it_with_itself": 1, "bond_lengths_ang": {"C": [1.44], "Si": [1.72], "surface W": [2.3]}, "height_over_the_clean_face's_outermost_heavy_atom_ang": 2.4, "binding_energy_eV": {"r²SCAN": 532.99, "RPBE": 532.95, "PBEsol": 533.04}, "shifts": [{"from": "free SiMe3(OMe)'s O bonded to C and Si", "eV": {"r²SCAN": 0.33, "RPBE": 0.14, "PBEsol": 0.28}, "initial-state_part_in_r²SCAN_eV": 2.93, "final-state_part_in_r²SCAN_eV": -2.6}], "in_r²SCAN": {"bader_charge_without_and_with_the_hole_e": [-1.38, -0.84], "species'_gain_of_bader_electrons_with_the_hole": 0.36, "correction_for_the_hole's_images_already_included_eV": -0.04}}, {"line": "C 1s", "atom": "C3", "which_is": "C in SiMe3(OMe), bonded to 3 H and O", "atoms_like_it_with_itself": 1, "bond_lengths_ang": {"H": [1.09, 1.09, 1.11], "O": [1.44]}, "height_over_the_clean_face's_outermost_heavy_atom_ang": 2.9, "binding_energy_eV": {"r²SCAN": 286.42, "RPBE": 286.34, "PBEsol": 286.28}, "shifts": [{"from": "free SiMe3(OMe)'s C bonded to 3 H and O", "eV": {"r²SCAN": -0.8, "RPBE": -1.0, "PBEsol": -0.87}, "initial-state_part_in_r²SCAN_eV": 1.93, "final-state_part_in_r²SCAN_eV": -2.73}], "in_r²SCAN": {"bader_charge_without_and_with_the_hole_e": [0.42, -0.64], "species'_gain_of_bader_electrons_with_the_hole": 0.47, "correction_for_the_hole's_images_already_included_eV": -0.02}}, {"line": "C 1s", "atom": "C4", "which_is": "C in SiMe3(OMe), bonded to 3 H and Si", "atoms_like_it_with_itself": 3, "bond_lengths_ang": {"H": [1.09, 1.09, 1.09], "Si": [1.87]}, "height_over_the_clean_face's_outermost_heavy_atom_ang": 5.1, "doubt": "With a hole in every cell the work function is under 2 eV, so the species probably draws too many electrons. In one such test, putting the holes twice as far apart cut those by 30%, and the line by 0.11 eV. The hole draws much of an electron from the slab, although it lies over 4 Å above the surface. That state may be weak in a spectrum, whose main line would then lie higher.", "binding_energy_eV": {"r²SCAN": 285.28, "RPBE": 285.25, "PBEsol": 285.23}, "shifts": [{"from": "free SiMe3(OMe)'s C bonded to 3 H and Si", "eV": {"r²SCAN": 0.39, "RPBE": 0.16, "PBEsol": 0.28}, "initial-state_part_in_r²SCAN_eV": 1.65, "final-state_part_in_r²SCAN_eV": -1.26}], "in_r²SCAN": {"bader_charge_without_and_with_the_hole_e": [-0.72, -1.42], "species'_gain_of_bader_electrons_with_the_hole": 0.49, "range_of_the_like_atoms'_initial-state_shifts_from_this_one_eV": [-0.2, 0.01], "correction_for_the_hole's_images_already_included_eV": -0.16}}, {"line": "W 4f7/2", "atom": "W5", "which_is": "surface W bonded to 10 W, and to O of the species", "atoms_like_it_with_itself": 1, "bond_lengths_ang": {"W": "2.75 to 3.20", "species O": [2.3]}, "height_over_the_clean_face's_outermost_heavy_atom_ang": 0.1, "binding_energy_eV": {"r²SCAN": 31.39, "RPBE": 31.39, "PBEsol": 31.4}, "shifts": [{"from": "the substrate's own line", "eV": {"r²SCAN": 0.0, "RPBE": 0.0, "PBEsol": 0.01}, "initial-state_part_in_r²SCAN_eV": 0.14, "final-state_part_in_r²SCAN_eV": -0.14}], "in_r²SCAN": {"bader_charge_without_and_with_the_hole_e": [0.2, -0.36], "correction_for_the_hole's_images_already_included_eV": 0.0}}], "agreement_of_the_functionals": {"shifts_whose_sign_they_agree_on": 3, "shifts_whose_sign_they_disagree_on": 0, "other_shifts_within_0.1_eV_of_zero_in_one_or_more": 2, "their_mean_span": "0.16 eV, or 46% of the shifts' mean size"}, "clean_face's_top_atoms'_binding_energies_in_r²SCAN_eV": ["W bonded to 10 W, 0.0 Å deep: 31.16", "W bonded to 14 W, 2.2 Å deep: 31.40"], "structure": {"about": "In Å, with z along the outward normal. The atoms with lines are numbered, and the rest of the species and the slab's nearest atoms follow.", "cell_ang": [[10.951, 0.0, 0.0], [-3.65, 10.325, 0.0], [0.0, 0.0, 23.0]], "atoms": ["Si1 0.00 0.00 0.00", "O2 0.03 1.22 -1.21", "C3 -0.20 2.56 -0.74", "C4 0.78 0.72 1.53", "W5 0.15 0.99 -3.49", "C 1.06 -1.42 -0.53", "H 1.17 -2.13 0.30", "H 2.06 -1.10 -0.83", "H 0.60 -2.02 -1.34", "H 0.14 1.42 2.08", "H 1.03 -0.09 2.21", "H 1.71 1.24 1.29", "C -1.77 -0.48 0.29", "H -1.85 -1.16 1.14", "H -2.20 -0.98 -0.58", "H -2.39 0.40 0.50", "H -0.56 2.55 0.30", "H -1.01 3.02 -1.34", "H 0.72 3.14 -0.81", "W 1.05 -1.60 -3.60", "W -0.77 3.59 -3.63", "W 2.90 1.01 -3.63", "W 1.05 2.28 -5.77", "W -2.61 0.97 -3.64", "W -0.77 -0.30 -5.77", "W 1.99 3.59 -3.64", "W -1.70 -1.61 -3.63", "W 1.95 -0.29 -5.77", "W -1.67 2.27 -5.77", "W 3.80 -1.59 -3.62", "W -1.68 6.14 -3.63", "W 0.14 -6.76 -3.61", "W -0.77 -4.18 -3.62"]}, "run_times": ["the ground state of a slab in VASP, in PBEsol and then RPBE and then r²SCAN (82 atoms): 7,073 s on 16 vCPUs (AMD EPYC).", "a core hole of a slab in VASP, in PBEsol and then RPBE and then r²SCAN, 5 runs (82 atoms): 3,876 to 7,175 s each on 16 vCPUs (AMD EPYC, Intel Xeon)."]}